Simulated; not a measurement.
{"step": "Ni(C2H5)Cl* + H* → NiCl* + C2H6*", "face": "NiAl(100)", "about": "Part of a network of reactions for the thermal atomic layer deposition of NiAl on itself. The slab was cut from the crystal at rev-vdW-DF2's lattice (a = 2.881 Å), and is 8.6 Å thick, with its lowest 57% of atoms held and Al outermost. In rev-vdW-DF2 its surface energy is 26% above that of the lowest face that was tried, (110), at chemical potentials midway between those of the film's equilibria with its two neighbouring solids. In rev-vdW-DF2's tests of this slab with Cl, CO and an adatom, a finer k-mesh than the energies' moved an energy of adsorption by up to 0.02 eV (1.4%), a wider cell (where the site was the same) by 0.007 eV (0.4%), and more held layers by 0.03 eV (1.9%), where the percentages are of those energies' mean size.", "method": "Plane-wave PAW DFT in our DFT code. rev-vdW-DF2 made the structures and vibrations, from starts that learned potentials proposed, and r²SCAN+rVV10, optB88-vdW and RPBE are single points on those structures. optB88-vdW is close kin to rev-vdW-DF2, so their agreement shows little, and RPBE has no dispersion, so it binds large fragments too weakly. A star marks what is adsorbed. Each fragment is alone in its cell on a clean face, where a film that grows is crowded and rough. Energies are electronic, with no zero-point energy unless they say so. The slab is Al48Ni36, with its lowest 48 atoms held, in a cell of 1.00 nm² by 27.5 Å, with a dipole correction. Its k-mesh is 2×2 shifted for structures and 3×3 shifted for energies, which are extrapolated from a Gaussian smearing of 0.2 eV. Each energy had a search for lower electronic states. rev-vdW-DF2's also tested for a magnet, and the other methods have spin only where it found one. Wavenumbers are with the slab held still, so by the reduced mass the stretch of a bond to one of its atoms is too low, by up to about half where that atom is much the lighter. Reactants and products are each at their lowest found, and apart, from runs that aren't among those timed here. Atoms count as bonded within 1.22 times the sum of their covalent radii plus 0.1 Å, and hollows of different stacking aren't told apart.", "search": "The learned potential PET-MAD began 18 scans and 40 guesses with the bonds half made, and refined the lowest, which it also tried at 24 other places. Another learned potential climbed from 32 copies of the lowest tops. DFT tried 4 of the lowest paths, and a lower one may exist. Moves between sites and conformers are taken to be faster than the step. One calculator jumped between all these structures, which is the likely cause of any warning on its trajectory's energy.", "known_errors": ["Against 15 barriers of small molecules on Ru, Rh, Ir and NiAl, derived from measurements (three are those of functionals that match molecular beams, one of them RPBE), the mean absolute error was 0.41 eV (46% of the mean size) in rev-vdW-DF2, 0.50 (55%) in r²SCAN+rVV10, 0.35 (39%) in optB88-vdW and 0.16 (18%) in RPBE. On average rev-vdW-DF2 put the 7 from the gas 0.56 eV (77%) too low, the 5 splittings on the surface 0.29 eV (31%) too low and the 3 recombinations 0.28 eV (22%) too high. In rev-vdW-DF2, 29 differences between them of over 0.2 eV (0.87 on average) were 58% off, and 86% had the right sign. So rev-vdW-DF2 missed our pass mark (0.2 eV and 25%, with differences under 50% off and 85% right in sign). RPBE met it. Trends between faces are barely tested. No measured case had a halogen, a precursor or a large ligand, or was on Mo or a silicide.", "In all 26 whole reactions that were checked against tabulated enthalpies (of metal halides, carbonyls and RuO₄), all four methods put the way from the gaseous precursor to the film too far uphill, by a mean 1.6 to 1.9 eV a molecule (47% to 57% of the mean size). Their spread doesn't show this error, and how it's shared among the steps is unknown.", "A random 162 steps were searched again on PET-MAD alone, about three times as hard and from another seed. In rev-vdW-DF2 its top was over 0.1 eV lower (about 14% of a typical barrier) in 24, and that much higher in 11. Only 10 of the lower ones were converged saddles that lead to the products, and those were at most 0.5 eV lower.", "As a test of the program alone, VASP made r²SCAN+rVV10 single points on the same structures for 1099 steps of smaller fragments without spin. Its barriers differed from our DFT code's by a mean 0.004 eV (0.6% of their mean size), and by at most 0.03."], "outcome": "The top is a saddle that was converged on DFT's forces, with a negative curvature along its mode. DFT relaxations from its two sides gave the structures before and after it. Those could stop at 0.05 eV/Å, so either may be a shelf and no true minimum.", "top_above_the_reactants_eV": {"rev-vdW-DF2": 1.01, "r²SCAN+rVV10": 1.04, "optB88-vdW": 1.09, "RPBE": 0.88, "range": "0.21 eV, 21% of their mean size (0.08 eV without RPBE)"}, "reaction_energy_eV": {"rev-vdW-DF2": 0.47, "r²SCAN+rVV10": 0.66, "optB88-vdW": 0.48, "RPBE": 0.01, "range": "0.65 eV, 160% of their mean size (0.19 eV without RPBE)", "signs": "too near zero to tell"}, "rates": {"about": "By transition-state theory, at kT/h over the highest in free energy of the top and the two sides, with no tunnelling, diffusion or count of equivalent paths. Where two fragments meet, a constant is per site, and is to be multiplied by both coverages. The adsorbate's atoms vibrate harmonically on a rigid slab, with imaginary modes and those under 50 cm⁻¹ raised to that, which understates the entropy of what is loosely bound.", "°C": [200, 300, 400], "forward": {"rev-vdW-DF2_zero_point_change_to_the_top_eV": 0.01, "rev-vdW-DF2_prefactor_over_the_top_at_300_°C_per_s": "2.6e+13", "log10_rate_constant_per_s": {"rev-vdW-DF2": [2.5, 4.5, 5.8], "r²SCAN+rVV10": [2.2, 4.2, 5.6], "optB88-vdW": [1.7, 3.7, 5.2], "RPBE": [3.8, 5.5, 6.7], "range": [2.1, 1.8, 1.5], "range_without_RPBE": [0.8, 0.8, 0.6]}}, "backward": {"rev-vdW-DF2_zero_point_change_to_the_top_eV": -0.12, "rev-vdW-DF2_prefactor_over_the_top_at_300_°C_per_s": "4.7e+10", "log10_rate_constant_per_s": {"rev-vdW-DF2": [6.3, 7.0, 7.6], "r²SCAN+rVV10": [7.9, 8.4, 8.8], "optB88-vdW": [5.5, 6.4, 7.0], "RPBE": [2.7, 4.1, 5.0], "range": [5.2, 4.3, 3.8], "range_without_RPBE": [2.4, 2.0, 1.8]}}}, "in_rev-vdW-DF2": {"apart": {"Ni(C2H5)Cl*": "Ni to 4 Al and 1 Ni; C to 1 Al; Cl to 1 Al", "H*": "H to 1 Al", "NiCl*": "Ni to 4 Al and 1 Ni; Cl to 1 Al", "C2H6*": "no bond to the slab"}, "along_the_path": {"before": {"eV_against_the_top_on_the_structures_mesh": -0.88, "parting_Ni1–C2_Å": 2.26, "forming_C2–H10_Å": 2.82, "bonded": "Ni to 4 Al and 1 Ni; C to 1 Al; Cl to 1 Al; H to 1 Al"}, "top": {"eV_against_the_top_on_the_structures_mesh": 0.0, "parting_Ni1–C2_Å": 2.08, "forming_C2–H10_Å": 1.6, "bonded": "Ni to 4 Al and 1 Ni; Cl to 1 Al"}, "after": {"eV_against_the_top_on_the_structures_mesh": -0.61, "parting_Ni1–C2_Å": 2.69, "forming_C2–H10_Å": 1.13, "bonded": "Ni to 4 Al and 1 Ni; Cl to 1 Al"}}, "at_the_top": {"bonds_to_the_slab_Å": {"Ni1–Al(s)": [2.33, 2.38, 2.46, 2.54], "Ni1–Ni(s)": [2.7], "Cl9–Al(s)": [2.25]}, "own_bonds_Å": {"Ni1–C2": 2.08, "C2–C5": 1.51, "Ni1–Cl9": 2.5, "Ni1–H10": 1.53}, "bader_charge_e": -2.07, "bader_charges_e": {"Ni1": -0.99, "C2": -0.14, "C5": 0.03, "Cl9": -0.78}, "work_function_eV": {"clean": 4.22, "with_it": 4.19}, "d_band_centre_of_the_bonded_atoms_when_clean_eV": -1.98, "largest_move_of_a_slab_atom_Å": 0.1, "wavenumbers_cm-1": "938i 45 73 78 114 121 151 173 191 238 261 269 392 571 703 881 966 1033 1137 1207 1359 1402 1430 1433 1803 2908 2946 2962 2974 3006", "structure_Å": "Ni1 0.00 0.00 1.34; C2 0.32 0.86 3.19; H3 -0.70 0.53 3.43; H4 1.02 0.27 3.80; C5 0.51 2.35 3.40; H6 1.47 2.71 3.00; H7 -0.29 2.93 2.90; H8 0.48 2.60 4.47; Cl9 0.26 -2.28 2.30; H10 1.28 0.58 1.94; Ni(s) -0.02 -0.20 -1.36; Al(s) -0.53 1.83 -0.01; Al(s) -2.06 -0.49 0.09; Al(s) 0.34 -2.18 0.06; Al(s) 1.98 0.28 0.05"}}, "run_times": ["a search for a fragment's poses with the learned potential PET-MAD (93 atoms): 633 s on 16 vCPUs (Intel Xeon).", "a search for a step's saddles with the learned potential PET-MAD (94 atoms): 2,175 s on 16 vCPUs (AMD EPYC).", "rev-vdW-DF2 search for a saddle and its ends in our DFT code, with the learned potential PET-MAD choosing the steps, 2 runs (94 atoms): 676 to 950 s each on 16 vCPUs (Intel Xeon).", "rev-vdW-DF2 relaxation of a slab in our DFT code (84 atoms): 53 s on 16 vCPUs (Intel Xeon).", "rev-vdW-DF2 single point on a slab in our DFT code, with a search for lower electronic states, 3 runs (84 to 94 atoms): 37 to 410 s each on 16 vCPUs (AMD EPYC, Intel Xeon).", "r²SCAN+rVV10 single point on a slab in our DFT code, with a search for lower electronic states, 2 runs (84 to 94 atoms): 130 to 169 s each on 16 vCPUs (AMD EPYC).", "optB88-vdW single point on a slab in our DFT code, with a search for lower electronic states, 2 runs (84 to 94 atoms): 73 to 198 s each on 16 vCPUs (Intel Xeon).", "RPBE single point on a slab in our DFT code, with a search for lower electronic states, 2 runs (84 to 94 atoms): 44 to 145 s each on 16 vCPUs (Intel Xeon).", "searches for saddles and their ends with a learned potential, and not DFT (94 atoms): 17 s on one shared H100.", "rev-vdW-DF2 force constants of an adsorbate by finite differences in our DFT code, 2 runs (94 atoms): 548 to 1,166 s each on 16 vCPUs (AMD EPYC, Intel Xeon)."]}